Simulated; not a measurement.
{"formula": "Cs2PoBr6", "space_group": "Fm-3m", "property": "refractive index and optical absorption", "method": {"name": "r²SCAN with spin–orbit coupling, by independent particles, with the shift that would give HSE06's gap without the coupling, and without excitons, local fields or phonons", "program": "dft", "known_error": "In our tests it missed 15 measured gaps of compounds of Tl, Pb or Bi by 0.4 eV on average, mostly too low, and eight refractive indices were 4% too high."}, "notes": ["Each transition is smeared by 0.1 eV, which limits how well an onset is placed.", "The remaining notes are on the crystal's structure and ground state.", "Nearly all the compounds of Po from which the hull is built are copies of like elements' compounds, so a missing competing phase is likelier than usual.", "Without spin–orbit coupling, the gap in r²SCAN+rVV10 of a compound of Pb, Bi or Po can be far wider than the real one, as it is in PbTe and Bi₂Te₃.", "With spin–orbit coupling a gap in r²SCAN+rVV10 is usually too narrow, so it needn't be nearer the real one than the gap without."], "caution": "Some of these results are doubtful; see the notes after them.", "values": {"refractive_index_at_long_wavelengths": 2.17, "electronic_permittivity": 4.71, "refractive_index_at_589_nm": 2.45, "abbe_number": null, "onset_of_direct_absorption_at_1_per_μm_eV": 2.57, "onset_above_band_gap_eV": 0.18, "onset_of_direct_absorption_at_10_per_μm_eV": 2.67, "direct_absorption_at_589_nm_per_μm": 0, "efficiency_of_an_ideal_solar_cell_0.5_μm_thick_by_direct_absorption_percent": 10.5}, "structure": {"cell": {"a": 10.953}, "sites": [["Cs", "8c", 0.25, 0.25, 0.25], ["Po", "4a", 0, 0, 0], ["Br", "24e", 0.2526, 0, 0]], "relaxed_in": "r²SCAN+rVV10", "starting_structure": "a calculated one from the Materials Cloud three-dimensional crystals database, as copied in the data set Massive Atomic Diversity"}, "ground_state": {"method": "r²SCAN+rVV10", "program": "dft", "energy_above_hull_meV_per_atom": 0, "magnetic_order": "none"}, "notes_on_the_results": {"notes": ["Every transition is moved up by 0.41 eV, which without the coupling would make the least direct gap 3.44 eV, as in HSE06. The coupling narrows r²SCAN's least direct gap by 0.91 eV, to 2.12 eV, which the shift makes 2.53 eV. It narrows r²SCAN's band gap by 0.77 eV, and the same change turns the 3.16 eV in HSE06 into 2.39 eV.", "Up to 10 eV, the mean ε₂, smoothed, has peaks of 7.4 at 2.8 eV, 3.7 at 3.6 eV, 4.4 at 4.6 eV and 4.7 at 8.3 eV.", "The index rises by 0.5897 from 656 to 486 nm, for an Abbe number of 2.5, which doesn't count, since the crystal absorbs at or near those wavelengths.", "Sunlight (AM1.5G) offers 7.6 mA/cm² above the band gap of 2.39 eV, of which a film 500 nm thick on a mirror, with no reflection at its front, absorbs 5.5 by direct transitions. With only the radiative loss of a perfect absorber with that gap, a film's efficiency would be 10.5%.", "Without the coupling, by the same functional and shift, absorption would reach 1 per μm at 3.44 eV, which is 0.28 eV above its band gap of 3.16 eV; the index at 589 nm would be 2.24; the Abbe number would be 10.1; a film's efficiency would be 1.4%."]}, "run_times": {"this_property": ["r²SCAN single point, 2 runs (9 atoms): 5 s (3×3×3 k-mesh) and 5 s (5×5×5 k-mesh) on 4 vCPUs (AMD EPYC).", "r²SCAN single point with band energies, 2 runs (9 atoms, 3×3×3 k-mesh): 6 s (bands at 13 k-points) and 7 s (bands at 22 k-points) on 4 vCPUs (AMD EPYC).", "HSE06 single point with band energies (9 atoms, 3×3×3 k-mesh, bands at 3 k-points): 40 s on 16 vCPUs (AMD EPYC).", "r²SCAN+SOC single point with band energies (9 atoms, 3×3×3 k-mesh, with a search for the band edges over many further k-points): 53 s on 16 vCPUs (AMD EPYC).", "r²SCAN+SOC single point with independent-particle optics (9 atoms, 4×4×4 k-mesh, 24×24×24 k-mesh for the optics, 112 empty bands): 18 min on 32 vCPUs (AMD EPYC).", "r²SCAN single point with independent-particle optics (9 atoms, 4×4×4 k-mesh, 24×24×24 k-mesh for the optics, 56 empty bands): 2.2 min on 16 vCPUs (AMD EPYC).", "r²SCAN single point with independent-particle optics (9 atoms, 4×4×4 k-mesh, 56 empty bands): 64 s on 4 vCPUs (AMD EPYC).", "Together these used 10 vCPU-hours."]}}